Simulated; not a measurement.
{"formula": "RbAs4O6I", "space_group": "P6/mmm", "property": "refractive index and optical absorption", "method": {"name": "r²SCAN+rVV10 by independent particles, moved to HSE06's gap, without excitons, local fields, phonons or spin–orbit coupling", "program": "dft", "known_error": "In our tests on 54 crystals with direct gaps over 1.2 eV, it missed the refractive index measured below the gap by 3% on average, while Abbe numbers were about a quarter too high, and absorption near the edge was often only half the measured."}, "notes": ["Local fields would lower the index and the absorption most for light polarised perpendicular to its layers. In our tests on four layered semiconductors, that index less the one within the layers was 0.2 to 0.6 too high, so a large birefringence may be half the real one, and a small one many times too small or of the wrong sign. If p, d or f levels of I form a band edge, spin–orbit coupling mixes them, which can brighten a weak or forbidden transition, though not one that parity forbids.", "The onsets share the error of HSE06's gap. In our tests on 150 semiconductors to which it gave 1 to 4 eV, HSE06 missed the measured gap by 0.3 eV on average, and was up to about 1 eV too narrow in ionic ones.", "The remaining notes are on the crystal's structure and ground state.", "The gap in r²SCAN+rVV10 is typically 20 to 30% too narrow, by our tests."], "caution": "Some of these results are doubtful; see the notes after them.", "structure": {"cell": {"a": 5.289, "c": 9.19}, "sites": [["Rb", "1a", 0, 0, 0], ["As", "4h", "1/3", "2/3", 0.2884], ["O", "6i", 0.5, 0, 0.1826], ["I", "1b", 0, 0, 0.5]], "relaxed_in": "r²SCAN+rVV10", "starting_structure": "a calculated one, made by putting other elements into a structure from the Materials Project or the Crystallography Open Database and relaxing it with the learned potential PET-OMat"}, "values": {"refractive_index_at_long_wavelengths": 2.04, "electronic_permittivity": 4.17, "refractive_index_at_589_nm": 2.11, "refractive_index_at_589_nm_by_polarisation": {"across c": 2.17, "along c": 1.99}, "birefringence_at_long_wavelengths": 0.157, "birefringence_at_589_nm": 0.182, "abbe_number": 20, "onset_of_direct_absorption_at_1_per_μm_eV": 4.31, "onset_above_band_gap_eV": 0.68, "onset_of_direct_absorption_at_10_per_μm_eV": 4.39, "direct_absorption_at_589_nm_per_μm": 0, "efficiency_of_an_ideal_solar_cell_0.5_μm_thick_by_direct_absorption_percent": 0.0}, "ground_state": {"method": "r²SCAN+rVV10", "program": "dft", "energy_above_hull_meV_per_atom": 0, "magnetic_order": "none"}, "notes_on_the_results": {"notes": ["Every transition is moved up by 0.66 eV, which makes the least direct gap 4.21 eV, as in HSE06. The band gap in HSE06 is 3.63 eV, and without phonons nothing is absorbed between the two.", "The transition across r²SCAN+rVV10's least direct gap, at Γ, is weak: its Kane energy 2|p|²/m is 0.87 eV, as a mean over polarisations (0.00 across c and 2.6 along c). The first transition at that point whose mean Kane energy is 1 eV or more lies 1.00 eV higher.", "The polarisations' onsets lie close together: their spread, from where one reaches 1 per μm to where all do, is 0.07 eV.", "Up to 11 eV, the mean ε₂, smoothed by 0.1 eV, has 5 peaks, of which the lowest in energy and the most prominent are 3.3 at 4.6 eV, 7.8 at 5.6 eV, 6.4 at 7.1 eV and 4.1 at 7.8 eV.", "Spin–orbit coupling, which is left out, narrows the least direct gap by 0.08 eV, and may move the onsets by as much."]}, "run_times": {"this_property": ["HSE06 single point with band energies (12 atoms, 32 k-points, bands at 2 k-points): 42 s on 16 vCPUs (Intel Xeon).", "r²SCAN+rVV10 single point with independent-particle optics (12 atoms, 81 k-points, 106 bands, k·p interpolation between the k-points): 75 s on 4 vCPUs (Intel Xeon).", "r²SCAN+rVV10 single point with independent-particle optics (12 atoms, 81 k-points, 1 k-point for the optics, 24 empty bands): 35 s on 4 vCPUs (Intel Xeon).", "Together these used 19 vCPU-minutes."]}}